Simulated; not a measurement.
{"formula": "C34H42Cl2N2", "space_group": "P-1", "property": "spin–orbit splittings at the band edges", "method": {"name": "r²SCAN with spin–orbit coupling", "program": "dft", "known_error": "In our tests on 11 semiconductors with no atom heavier than tellurium, r²SCAN's split-off energies were typically 5% under the measured ones (in Carrier and Wei, arXiv:cond-mat/0403409), while its gaps are usually too narrow, and its spin splittings have had only one test against measurement (Sakano et al., arXiv:1205.3005)."}, "notes": ["The bands, and so the gap, were made self-consistent with spin–orbit coupling, with no atom moved.", "The crystal has an inversion, which with time reversal keeps every level twofold, so no band's spins are split.", "Coordinates of k are in the reciprocal axes of the conventional cell.", "The remaining notes are on the crystal's structure and ground state.", "In a crystal of molecules, the gap in r²SCAN+rVV10 was typically 35 to 45% narrower than by G₀W₀ in our tests."], "values": {"r²SCAN_gap_without_the_coupling_eV": 3.66, "r²SCAN_gap_with_the_coupling_eV": 3.66, "valence_top_at": "near k = (0.17, −0.17, 0.17)", "conduction_bottom_at": "zone-boundary point k = (0, 0.5, 0)", "valence_spin_splitting_meV": 0, "valence_spin_splitting_coefficient_α_eV_Å": 0, "conduction_spin_splitting_meV": 0, "conduction_spin_splitting_coefficient_α_eV_Å": 0}, "structure": {"cell": {"a": 6.253, "b": 10.129, "c": 10.949, "alpha": 83.44, "beta": 81.84, "gamma": 83.48}, "sites": [["C", "2i", 0.001, 0.334, 0.3489], ["C", "2i", 0.0395, 0.9241, 0.5034], ["C", "2i", 0.0412, 0.5238, 0.7134], ["C", "2i", 0.0557, 0.5286, 0.8509], ["C", "2i", 0.1116, 0.8203, 0.3011], ["C", "2i", 0.1838, 0.7496, 0.6636], ["C", "2i", 0.1843, 0.8927, 0.3853], ["C", "2i", 0.1995, 0.7514, 0.8022], ["C", "2i", 0.2415, 0.6099, 0.8648], ["C", "2i", 0.2363, 0.7965, 0.1884], ["C", "2i", 0.2555, 0.4575, 0.6521], ["C", "2i", 0.3871, 0.9416, 0.3544], ["C", "2i", 0.3976, 0.6817, 0.6019], ["C", "2i", 0.4412, 0.5397, 0.6647], ["C", "2i", 0.4375, 0.8457, 0.1609], ["C", "2i", 0.4559, 0.5449, 0.8025], ["C", "2i", 0.4857, 0.0818, 0.757], ["H", "2i", 0.0147, 0.3382, 0.4471], ["H", "2i", 0.046, 0.218, 0.6764], ["H", "2i", 0.0475, 0.801, 0.8467], ["H", "2i", 0.0606, 0.9405, 0.6819], ["H", "2i", 0.0923, 0.5337, 0.2967], ["H", "2i", 0.0845, 0.427, 0.8958], ["H", "2i", 0.0978, 0.4265, 0.1028], ["H", "2i", 0.1077, 0.1277, 0.4919], ["H", "2i", 0.1553, 0.2856, 0.3065], ["H", "2i", 0.1775, 0.7407, 0.1235], ["H", "2i", 0.2526, 0.6139, 0.9631], ["H", "2i", 0.2456, 0.4494, 0.5542], ["H", "2i", 0.2881, 0.3559, 0.6963], ["H", "2i", 0.3308, 0.8108, 0.812], ["H", "2i", 0.3288, 0.0434, 0.7803], ["H", "2i", 0.3891, 0.6788, 0.5031], ["H", "2i", 0.4489, 0.9993, 0.4168], ["H", "2i", 0.4058, 0.5077, 0.3796], ["H", "2i", 0.4116, 0.3972, 0.1866], ["H", "2i", 0.4911, 0.4441, 0.8475], ["H", "2i", 0.4707, 0.2579, 0.3912], ["N", "2i", 0.1499, 0.8909, 0.6132], ["Cl", "2i", 0.4012, 0.1839, 0.9785]], "relaxed_in": "r²SCAN+rVV10", "starting_structure": "a measured one from the Crystallography Open Database"}, "ground_state": {"method": "r²SCAN+rVV10", "program": "dft", "energy_above_hull_meV_per_atom": 142, "magnetic_order": "none"}, "notes_on_the_results": {"notes": ["Without the coupling, neither edge is a threefold level that lies clear of the other bands, so no split-off energy is given."]}, "run_times": {"this_property": ["r²SCAN single point, 2 runs (80 atoms): 9 s (18 k-points) and 49 s (64 k-points) on 16 vCPUs.", "r²SCAN single point with band energies, 2 runs (80 atoms, 18 k-points): 13 s (bands at 38 k-points) and 24 s (bands at 62 k-points) on 16 vCPUs (AMD EPYC).", "r²SCAN+SOC single point with band energies (80 atoms, 18 k-points, with a search for the band edges over many further k-points): 34 s on 16 vCPUs (AMD EPYC).", "Together these used 34 vCPU-minutes."]}}